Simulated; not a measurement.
{"formula": "Ba7Sr2Ag2", "space_group": "Cm", "property": "electric field gradients and quadrupole couplings", "method": {"name": "r²SCAN", "program": "dft", "known_error": "In our tests on 74 crystals, none a known magnet or with a U, 83 quadrupole couplings lay typically 10% from the measured ones, but small ones can be far off, and in four salts with nearly degenerate d orbitals Fe's Mössbauer splittings were mostly 1.6 to 3 times too large."}, "notes": ["The gradients are for atoms at rest. Vzz is the tensor's principal value of largest size. A coupling is the size of eQVzz/h, for the isotope's tabulated quadrupole moment Q (Stone, IAEA, INDC(NDS)-0833, 2021). A site's number counts its element's sites in the structure's order.", "The gradients are those of the magnetic state, whose order, uneven filling of the orbitals or slight distortion can give a site a gradient or an asymmetry that the structure's symmetry forbids. Where it makes a site's atoms differ, the largest is given. An NQR line leaves out the hyperfine field of that order, which would split it."], "caution": "Some of these results are doubtful; see the notes after them.", "structure": {"cell": {"a": 24.793, "b": 4.43, "c": 12.212, "beta": 115.8}, "sites": [["Ba", "2a", 0, 0, 0], ["Ba", "2a", 0.0119, 0, 0.6553], ["Ba", "2a", 0.179, 0, 0.0313], ["Ba", "2a", 0.3406, 0, 0.6386], ["Ba", "2a", 0.4942, 0, 0.3298], ["Ba", "2a", 0.6625, 0, 0.3451], ["Ba", "2a", 0.6856, 0, 0.7125], ["Sr", "2a", 0.3419, 0, 0.0046], ["Sr", "2a", 0.8348, 0, 0.3121], ["Ag", "2a", 0.1049, 0, 0.4887], ["Ag", "2a", 0.5695, 0, 0.8831]], "relaxed_in": "r²SCAN", "starting_structure": "a calculated one from the Alexandria database"}, "values": {"sites": {"Ba1": {"Vzz_1e21_V_per_m2": 2.0, "asymmetry": 0.85, "Vzz_axis": "at 83° to its shortest bond (to Ag)", "isotope": "137Ba", "quadrupole_coupling_size_MHz": 11.4, "highest_NQR_line_MHz": 6.34}, "Ba2": {"Vzz_1e21_V_per_m2": 1.84, "asymmetry": 0.96, "Vzz_axis": "along b", "isotope": "137Ba", "quadrupole_coupling_size_MHz": 10.5, "highest_NQR_line_MHz": 5.99}, "Ba3": {"Vzz_1e21_V_per_m2": 3.78, "asymmetry": 0.6, "Vzz_axis": "at 82° to its shortest bond (to Ag)", "isotope": "137Ba", "quadrupole_coupling_size_MHz": 21.5, "highest_NQR_line_MHz": 11.4}, "Ba4": {"Vzz_1e21_V_per_m2": -1.61, "asymmetry": 0.88, "isotope": "137Ba", "quadrupole_coupling_size_MHz": 9.2, "highest_NQR_line_MHz": 5.16}, "Ba5": {"Vzz_1e21_V_per_m2": -2.63, "asymmetry": 0.48, "Vzz_axis": "at 41° to its shortest bond (to Ag)", "isotope": "137Ba", "quadrupole_coupling_size_MHz": 15.0, "highest_NQR_line_MHz": 7.8}, "Ba6": {"Vzz_1e21_V_per_m2": -0.43, "asymmetry": 0.08, "Vzz_axis": "at 56° to its shortest bond (to Ag)", "isotope": "137Ba", "quadrupole_coupling_size_MHz": 2.44, "highest_NQR_line_MHz": 1.22}, "Ba7": {"Vzz_1e21_V_per_m2": -3.85, "asymmetry": 0.11, "Vzz_axis": "at 47° to its shortest bond (to Ag)", "isotope": "137Ba", "quadrupole_coupling_size_MHz": 22.0, "highest_NQR_line_MHz": 11.0}, "Sr1": {"Vzz_1e21_V_per_m2": 0.45, "asymmetry": 0.63, "isotope": "87Sr", "quadrupole_coupling_size_MHz": 3.34, "highest_NQR_line_MHz": 0.539}, "Sr2": {"Vzz_1e21_V_per_m2": -0.59, "asymmetry": 0.13, "isotope": "87Sr", "quadrupole_coupling_size_MHz": 4.38, "highest_NQR_line_MHz": 0.73}, "Ag1": {"Vzz_1e21_V_per_m2": -3.91, "asymmetry": 0.74}, "Ag2": {"Vzz_1e21_V_per_m2": 6.58, "asymmetry": 0.63}}}, "ground_state": {"method": "r²SCAN", "program": "dft", "energy_above_hull_meV_per_atom": 29, "magnetic_order": "antiferromagnetic", "kind_of_order_is_decided_in_this_method": false}, "notes_on_the_results": {"notes": ["At Sr1, Sr2, Ag1 and Ag2, a coarser mesh of k-points may change the gradient by up to a quarter, or by 0.04 × 10²¹ V/m² where it is small.", "Where the asymmetry is near 1, Vzz's sign and axis say little.", "The remaining notes are on the crystal's structure and ground state.", "The crystal's relaxation began in space group Imm2 with 11 atoms in the primitive cell, and didn't keep that symmetry.", "The magnetic order is undecided, since the lowest states are too close to rank with confidence. DFT often gives a metal weak moments that the real one lacks, so this one's may not be real.", "Against the structure on which the magnetic orders were first compared, the lowest one's relaxation strains the crystal by up to 3.3% and shifts atoms by up to 0.43 Å.", "Relaxed from the crystal's structure, a start with parallel spins ends as low or lower, so the magnetic order is in doubt."]}, "run_times": {"this_property": ["r²SCAN single point with electric field gradients, with its SCF unconverged, 4 runs (22 atoms, spin-polarised): from 22 min (90 k-points) to 1.9 h (192 k-points) on 16 vCPUs (AMD EPYC), summing to 4.1 h.", "r²SCAN single point with electric field gradients, 2 runs (22 atoms, spin-polarised): 27 min (90 k-points) and 52 min (192 k-points) on 32 vCPUs.", "Together these used 107 vCPU-hours."]}}